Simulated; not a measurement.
{"material": "amorphous SiO₂/largely crystalline HfO₂ with an oxide layer of 50% La and 50% Na", "family": "dipole layers between amorphous silica and largely crystalline hafnia", "design": {"dopant": "Na", "codopant": "La", "share": 50}, "added_cations_1e14_per_cm2": {"La": 3.63, "Na": 3.63}, "method": "Learned potentials made this structure. NEP89 quenched the two films, and PET-MAD relaxed them, and then, with every mass set to 25 u, melted the middle of the stack at 5000 K, held it at 3200 K for 4.5 ps, cooled it to 1400 K in 9 ps and then to 100 K, and relaxed it. r²SCAN at 500 eV (PAW, Γ point, dipole correction) then relaxed it for up to 12 steps, towards 0.12 eV/Å. Atoms tagged 0 stayed where the potentials put them, and those tagged 2 moved as one body. The undoped stacks' and crystalline oxides' values were calculated beforehand in the DFT code, with the same PAW files. A threshold shift is the vacuum step of a blank, which is the same stack with a layer of HfO₂, less this stack's.", "check_against_measurements": "This method missed its check: for six elements, differences between mean shifts were 0.32 V off, where 0.25 was allowed and predicting no change gives 0.44. That supports a large change's direction, and not its size. The other quantities are unchecked. No measured shift was compared for Na.", "limits": "There is no silicon channel, gate metal or fixed charge, and the layer was put at the interface by hand. The potentials have no explicit long-range electrostatics. PET-MAD's energies favour large dipoles more than r²SCAN's do, so it probably exaggerates differences between layers. The slab's free faces can set its gap. The melt's height is fixed by an assumed volume for each oxide, which the added thickness mostly repeats.", "note": "This is one small glass. Its step scatters from glass to glass by 0.6 to 1.2 V, depending on the layer, so only the mean of many is a prediction. A state's shares are as the DFT code divides it among the atoms, and another division would give other shares.", "zero_of_the_shifts": "The blank only adds HfO₂ to HfO₂, which should shift nothing, yet its vacuum step lies 0.26 ± 0.05 V from that of the stack with no layer, for an unknown cause. So the zero of these shifts is unsure by about that much, and those from the blank were mostly more negative than the measured ones.", "threshold_shift_of_all_cells_V": {"mean": -1.167, "standard_error": 0.083, "cells": 125, "mean_from_the_stack_with_no_layer": -0.897}, "r2SCAN": {"vacuum_step_hafnia_less_silica_eV": -0.366, "slab_gap_eV": 4.006, "highest_filled_state_shares": {"O": 0.95, "Si": 0.01, "Hf": 0.03, "La": 0.02, "Na": 0.0}, "lowest_empty_state_shares": {"O": 0.37, "Si": 0.0, "Hf": 0.42, "La": 0.21, "Na": 0.0}, "threshold_shift_V": -0.93, "largest_force_left_eV_per_angstrom": 0.621, "dopants": {"La": {"effective_coordination_number": 4.29, "oxygen_bond_angstrom": 2.365, "share_of_its_oxygens_on_Si": 0.43, "share_of_its_oxygens_on_Hf": 0.71}, "Na": {"effective_coordination_number": 4.45, "oxygen_bond_angstrom": 2.421, "share_of_its_oxygens_on_Si": 0.88, "share_of_its_oxygens_on_Hf": 0.24}}, "Si_O_Si_bridges": 41, "oxygens_on_one_Si": 14, "O_O_bonds": 0}, "structure_from_the_learned_potentials": {"cell_angstrom": [10.5, 10.5, 29.0], "elements": "O O Si O O O O Si O O O Si O O O Si O Si Si O O O O O O O Si O Si Si O O O Si O O Si O Si O Si O O O O Si O O Si O Si O O O O Si O O Si O O Si Si O O Si Si O Si Si O O O O Hf O O O O O O O O O Hf Hf O Hf Hf O O Hf O Hf O O O Hf O Hf Hf O O O O O O Hf Hf O O O Hf Hf O O Hf O Hf O O Hf O O O Hf O O O O Hf Hf O Hf O O O Hf O O O O Hf Hf La Na O Na La Na O O O O Na La O La O O", "tags": "1000100110000110010010110010011010101111100110011111001110000100111100112212111222122212111221121121212122212211121212112222122111122211211121211111111111111111", "positions_angstrom": [[6.38, 9.151, 10.031], [10.329, 9.98, 5.592], [3.38, 1.358, 6.295], [6.757, 5.049, 8.489], [0.65, 9.363, 10.162], [6.169, 8.656, 5.792], [4.841, 9.188, 7.974], [4.932, 6.009, 12.098], [7.544, 5.149, 17.531], [3.032, 5.545, 5.367], [8.821, 7.913, 5.668], [7.364, 7.682, 6.335], [7.902, 3.769, 6.52], [8.114, 7.396, 10.55], [3.163, 2.118, 10.548], [0.332, 0.782, 6.41], [10.494, 8.426, 7.7], [4.182, 2.063, 9.303], [10.331, 9.633, 8.789], [9.469, 2.91, 8.516], [9.466, 4.161, 10.938], [4.723, 3.605, 9.116], [5.239, 5.658, 10.541], [5.28, 0.908, 9.602], [10.488, 4.592, 6.812], [1.016, 7.548, 5.401], [10.318, 3.432, 9.796], [3.54, 8.05, 6.029], [9.413, 3.357, 6.955], [7.59, 7.051, 12.045], [4.7, 2.373, 14.234], [0.295, 0.471, 8.014], [0.557, 2.136, 10.384], [10.304, 8.426, 6.07], [8.278, 7.909, 13.228], [1.853, 0.997, 5.974], [0.802, 9.553, 11.822], [7.943, 5.517, 12.462], [1.82, 1.975, 11.429], [1.541, 4.364, 17.585], [4.863, 3.97, 14.5], [9.912, 2.078, 6.088], [6.963, 6.157, 6.032], [5.166, 4.711, 13.062], [0.874, 4.61, 9.297], [3.625, 4.202, 6.133], [1.872, 6.428, 7.532], [1.647, 3.117, 12.538], [7.676, 8.491, 9.398], [3.79, 9.324, 10.477], [5.936, 4.459, 9.742], [1.644, 0.464, 12.039], [3.558, 1.579, 7.902], [3.666, 2.724, 5.443], [8.209, 2.896, 12.965], [4.953, 9.764, 9.534], [6.004, 7.217, 12.363], [4.324, 0.111, 5.828], [2.386, 6.914, 6.048], [5.187, 4.408, 6.5], [7.48, 7.823, 7.935], [1.305, 0.572, 16.016], [4.714, 9.126, 6.373], [2.556, 3.998, 7.356], [3.444, 4.618, 15.081], [8.112, 3.988, 11.851], [8.91, 9.327, 13.761], [10.399, 2.007, 19.465], [6.7, 4.818, 6.877], [1.29, 4.928, 7.768], [6.901, 3.663, 10.768], [8.777, 9.664, 9.223], [6.388, 5.814, 23.569], [1.138, 8.568, 21.808], [0.96, 7.971, 15.624], [1.13, 5.841, 21.617], [3.438, 6.513, 12.204], [6.396, 6.96, 19.568], [1.752, 9.781, 15.137], [4.642, 8.57, 21.797], [4.641, 0.595, 21.612], [6.389, 0.564, 23.564], [0.45, 6.289, 14.732], [2.886, 5.816, 23.563], [9.891, 9.688, 22.106], [8.136, 1.851, 23.201], [3.966, 6.961, 18.042], [8.137, 7.1, 23.199], [4.675, 8.294, 16.314], [2.639, 1.845, 19.293], [6.125, 4.216, 15.521], [4.638, 1.853, 23.195], [4.637, 3.319, 21.806], [4.329, 0.56, 19.359], [6.385, 4.45, 19.916], [9.888, 8.253, 23.633], [6.687, 8.342, 17.016], [1.021, 0.37, 19.402], [6.386, 8.256, 23.62], [4.738, 5.7, 19.456], [4.638, 7.105, 23.19], [5.529, 6.902, 15.243], [6.386, 3.006, 23.63], [4.419, 10.215, 17.55], [1.134, 3.316, 21.806], [9.885, 5.811, 23.569], [8.144, 8.565, 21.808], [4.428, 0.965, 15.714], [9.883, 4.435, 22.099], [9.885, 3.004, 23.626], [4.518, 4.466, 17.828], [9.992, 4.759, 19.894], [8.105, 5.528, 19.4], [2.885, 4.436, 22.099], [10.192, 9.498, 20.036], [2.891, 8.255, 23.62], [7.354, 8.585, 18.805], [9.891, 0.563, 23.578], [7.75, 1.319, 19.539], [0.854, 10.412, 17.471], [2.886, 3.005, 23.626], [2.891, 9.688, 22.095], [8.144, 0.59, 21.621], [4.639, 5.84, 21.613], [8.932, 7.297, 18.91], [1.136, 1.852, 23.198], [2.892, 0.564, 23.562], [8.102, 2.604, 18.088], [8.259, 10.399, 18.321], [6.304, 9.964, 19.964], [6.305, 3.44, 17.518], [6.388, 4.437, 22.1], [8.134, 3.312, 21.806], [1.135, 7.102, 23.197], [1.19, 7.111, 17.418], [5.852, 1.934, 19.161], [8.135, 5.84, 21.617], [1.306, 3.505, 19.29], [2.858, 4.747, 20.013], [2.79, 9.767, 19.972], [1.134, 0.593, 21.617], [1.412, 8.226, 12.42], [6.395, 9.688, 22.095], [2.91, 5.602, 16.824], [1.772, 5.381, 13.25], [2.469, 7.607, 10.263], [9.865, 9.908, 12.561], [3.659, 8.87, 12.811], [0.693, 7.306, 19.563], [6.509, 1.441, 12.849], [0.017, 1.352, 15.431], [7.844, 10.473, 14.091], [9.58, 8.874, 15.19], [4.692, 9.716, 14.894], [10.146, 1.804, 13.267], [8.448, 0.829, 16.182], [2.601, 1.534, 16.189], [7.513, 6.327, 15.47], [6.126, 1.724, 16.456], [2.948, 7.311, 15.578]]}, "structure_after_r2SCAN": {"cell_angstrom": [10.5, 10.5, 29.0], "elements": "O O Si O O O O Si O O O Si O O O Si O Si Si O O O O O O O Si O Si Si O O O Si O O Si O Si O Si O O O O Si O O Si O Si O O O O Si O O Si O O Si Si O O Si Si O Si Si O O O O Hf O O O O O O O O O Hf Hf O Hf Hf O O Hf O Hf O O O Hf O Hf Hf O O O O O O Hf Hf O O O Hf Hf O O Hf O Hf O O Hf O O O Hf O O O O Hf Hf O Hf O O O Hf O O O O Hf Hf La Na O Na La Na O O O O Na La O La O O", "tags": "1000100110000110010010110010011010101111100110011111001110000100111100112212111222122212111221121121212122212211121212112222122111122211211121211111111111111111", "positions_angstrom": [[6.413, 9.252, 9.976], [10.329, 9.98, 5.592], [3.38, 1.358, 6.295], [6.757, 5.049, 8.489], [0.614, 9.304, 10.184], [6.169, 8.656, 5.792], [4.841, 9.188, 7.974], [4.698, 6.378, 11.736], [7.34, 6.042, 17.27], [3.032, 5.545, 5.367], [8.821, 7.913, 5.668], [7.364, 7.682, 6.335], [7.902, 3.769, 6.52], [8.152, 7.441, 10.411], [3.153, 2.169, 10.51], [0.332, 0.782, 6.41], [10.494, 8.426, 7.7], [4.183, 2.086, 9.289], [10.331, 9.633, 8.789], [9.469, 2.91, 8.516], [9.346, 4.154, 10.96], [4.723, 3.605, 9.116], [4.984, 5.866, 10.214], [5.308, 0.965, 9.591], [10.488, 4.592, 6.812], [1.016, 7.548, 5.401], [10.254, 3.474, 9.813], [3.54, 8.05, 6.029], [9.413, 3.357, 6.955], [7.476, 7.28, 11.872], [4.687, 2.945, 13.96], [0.295, 0.471, 8.014], [0.509, 2.182, 10.388], [10.304, 8.426, 6.07], [8.008, 8.376, 12.897], [1.853, 0.997, 5.974], [0.675, 9.719, 11.818], [7.913, 5.806, 12.424], [1.814, 2.021, 11.382], [1.326, 5.112, 17.227], [4.856, 4.532, 14.28], [9.912, 2.078, 6.088], [6.963, 6.157, 6.032], [4.932, 5.162, 12.768], [0.828, 4.634, 9.297], [3.625, 4.202, 6.133], [1.872, 6.428, 7.532], [1.615, 3.133, 12.497], [7.688, 8.568, 9.336], [3.766, 9.424, 10.406], [5.824, 4.599, 9.709], [1.69, 0.495, 11.928], [3.558, 1.579, 7.902], [3.666, 2.724, 5.443], [8.013, 3.2, 13.074], [4.972, 9.827, 9.509], [5.88, 7.456, 11.951], [4.324, 0.111, 5.828], [2.386, 6.914, 6.048], [5.187, 4.408, 6.5], [7.48, 7.823, 7.935], [0.99, 1.197, 15.743], [4.714, 9.126, 6.373], [2.556, 3.998, 7.356], [3.443, 5.145, 14.888], [7.984, 4.246, 11.896], [8.7, 9.732, 13.52], [10.112, 2.918, 19.094], [6.7, 4.818, 6.877], [1.29, 4.928, 7.768], [6.732, 3.935, 10.873], [8.771, 9.749, 9.148], [6.189, 6.826, 23.191], [0.938, 9.58, 21.431], [0.928, 8.477, 14.957], [0.93, 6.853, 21.239], [3.2, 6.876, 11.817], [6.22, 7.955, 19.195], [1.443, 10.42, 14.85], [4.442, 9.582, 21.419], [4.441, 1.607, 21.234], [6.189, 1.576, 23.187], [0.792, 6.428, 14.653], [2.686, 6.828, 23.185], [9.691, 10.7, 21.728], [7.937, 2.863, 22.824], [3.739, 7.862, 17.625], [7.937, 8.112, 22.821], [4.565, 9.015, 15.918], [2.451, 2.814, 18.957], [6.125, 4.906, 15.221], [4.438, 2.865, 22.818], [4.437, 4.331, 21.428], [4.211, 1.543, 19.021], [6.167, 5.444, 19.538], [9.688, 9.265, 23.256], [6.498, 9.093, 16.664], [0.874, 1.343, 19.075], [6.186, 9.268, 23.243], [4.529, 6.714, 19.085], [4.438, 8.117, 22.812], [5.467, 7.745, 14.758], [6.186, 4.017, 23.252], [4.204, 11.055, 17.291], [0.934, 4.328, 21.428], [9.686, 6.823, 23.191], [7.944, 9.577, 21.43], [4.084, 1.698, 15.504], [9.684, 5.447, 21.721], [9.685, 4.015, 23.248], [4.308, 5.41, 17.513], [9.794, 5.727, 19.523], [7.911, 6.551, 19.079], [2.685, 5.448, 21.721], [9.898, 10.562, 19.658], [2.692, 9.267, 23.242], [7.208, 9.57, 18.388], [9.692, 1.575, 23.2], [7.813, 2.198, 19.046], [0.77, 11.12, 17.258], [2.686, 4.016, 23.248], [2.691, 10.7, 21.717], [7.944, 1.601, 21.243], [4.44, 6.852, 21.235], [8.782, 8.271, 18.499], [0.937, 2.864, 22.82], [2.693, 1.576, 23.185], [7.94, 3.527, 17.593], [7.982, 11.354, 17.651], [6.19, 10.894, 19.585], [6.06, 4.333, 17.385], [6.188, 5.449, 21.722], [7.935, 4.324, 21.428], [0.935, 8.114, 22.82], [1.057, 7.873, 16.931], [5.821, 2.869, 18.963], [7.936, 6.852, 21.239], [1.059, 4.46, 18.971], [2.62, 5.758, 19.624], [2.627, 10.749, 19.628], [0.934, 1.605, 21.239], [1.106, 8.517, 12.779], [6.195, 10.7, 21.717], [2.669, 6.354, 16.434], [1.832, 5.418, 13.091], [2.543, 7.73, 9.785], [9.708, 10.285, 12.33], [3.572, 9.159, 12.764], [0.57, 8.35, 19.033], [6.158, 1.666, 12.559], [-0.358, 1.894, 15.185], [7.677, 10.889, 13.88], [9.407, 9.013, 14.799], [4.482, 10.517, 14.586], [10.007, 2.083, 12.947], [7.936, 2.135, 15.514], [2.228, 2.251, 15.748], [7.431, 7.166, 15.279], [5.62, 2.638, 16.38], [2.93, 7.996, 15.112]]}, "run_times": ["melt and quench of 2 cells with the learned potential PET-MAD, 64 runs (160 atoms): 2,275 to 6,032 s each on 4 vCPUs (AMD EPYC, Intel Xeon).", "r²SCAN relaxation, 125 runs (160 atoms): 146 to 963 s each on 16 vCPUs (AMD EPYC, Intel Xeon).", "HSE06 single point, 4 runs (160 atoms): 442 to 851 s each on 16 vCPUs (AMD EPYC, Intel Xeon)."]}